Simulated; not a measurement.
{"formula": "CaYPt4In2", "space_group": "P-6m2", "property": "electric field gradients and quadrupole couplings", "method": {"name": "r²SCAN", "program": "dft", "known_error": "These runs use's own PAW data, which differ from the ground state's."}, "notes": ["The gradients are for atoms at rest. Vzz is the tensor's principal value of largest size. A coupling is the size of eQVzz/h, for the isotope's tabulated quadrupole moment Q (Stone, IAEA, INDC(NDS)-0833, 2021). A site's number counts its element's sites in the structure's order.", "Spin–orbit coupling is left out, which can move the gradients at and beside Pt and In. In our tests it moved some heavy elements' by next to nothing, and Bi's in Bi₂Se₃ by over half."], "caution": "Some of these results are doubtful; see the notes after them.", "structure": {"cell": {"a": 4.556, "c": 9.028}, "sites": [["Ca", "1a", 0, 0, 0], ["Y", "1d", "1/3", "2/3", 0.5], ["Pt", "2g", 0, 0, 0.3427], ["Pt", "2h", "1/3", "2/3", 0.1649], ["In", "2i", "2/3", "1/3", 0.2448]], "relaxed_in": "r²SCAN", "starting_structure": "a calculated one from the Open Quantum Materials Database"}, "values": {"sites": {"Ca": {"Vzz_1e21_V_per_m2": -1.57, "asymmetry": 0.0, "isotope": "43Ca", "quadrupole_coupling_size_MHz": 1.55, "highest_NQR_line_MHz": 0.332}, "Y": {"Vzz_1e21_V_per_m2": -4.13, "asymmetry": 0.0}, "Pt1": {"Vzz_1e21_V_per_m2": -15.2, "asymmetry": 0.0, "Vzz_axis": "along c (along its bonds to Ca and Pt)"}, "Pt2": {"Vzz_1e21_V_per_m2": -7.47, "asymmetry": 0.0, "Vzz_axis": "along c (along its bonds to Pt and Y)"}, "In": {"Vzz_1e21_V_per_m2": 15.4, "asymmetry": 0.0, "isotope": "115In", "quadrupole_coupling_size_MHz": 287, "highest_NQR_line_MHz": 47.8}}}, "ground_state": {"method": "r²SCAN", "program": "dft", "energy_above_hull_meV_per_atom": 40, "magnetic_order": "none"}, "notes_on_the_results": {"notes": ["By Löwdin's projections in the DFT code, Pt1's d orbitals hold 9.12 electrons, and dxy + dx²−y² − (dxz + dyz)/2 − dz² is −0.07, with z along the axis of Vzz; Pt2's d orbitals hold 9.15 electrons, and dxy + dx²−y² − (dxz + dyz)/2 − dz² is −0.07, with z along the axis of Vzz. These counts move charge from anions to cations, so they compare only between sites with like neighbours, and to about 0.03 electron. A positive imbalance makes Vzz more positive, but uneven p orbitals, which aren't counted, often outweigh it.", "The gradient at Pt1 and Pt2 is what is left of large parts that cancel.", "At Ca, Y and In, a coarser mesh of k-points may change the gradient by up to a quarter, or by 0.04 × 10²¹ V/m² where it is small.", "We haven't compared a gradient at Pt1 and Pt2 with measurement, so the known error doesn't cover it."]}, "run_times": {"this_property": ["r²SCAN single point with electric field gradients (8 atoms, 2,916 k-points): 69 s on 4 vCPUs (Intel Xeon).", "r²SCAN single point with electric field gradients on a coarser k-mesh as a check (8 atoms, 1,372 k-points): 35 s on 4 vCPUs (Intel Xeon).", "r²SCAN single point (8 atoms, 726 k-points): 31 s on 4 vCPUs (AMD EPYC).", "Together these used 9.0 vCPU-minutes."]}}